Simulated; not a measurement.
{"series": "dissociative adsorption, as the site changes (reaction: AsH₃(g) → AsH₂* + H*; crystal: AlN; face: (10-10); cover of the other sites: none)", "what_changes": "the site", "about": "These values are gathered from the members' own records, and the series may have further members that aren't given here. A pair of members is compared in the methods that have both. The methods disagree on it if two put it in opposite orders, each by more than any stated margin, and it's otherwise too close to tell if one is within that margin. Signs are counted likewise. A percentage is null where the mean size is within the margin. Agreement between methods doesn't show that they're right.", "quantities": [{"quantity": "the barrier from the lowest earlier minimum on the surface to the saddle, in eV", "methods_and_checks": ["Plane-wave PAW DFT on slabs in VASP 6.6.1, with no zero-point terms. A learned potential proposed the structures, r²SCAN+rVV10 converged them, and any other method is a single point on those. This sort of step missed our check against measurements. Against 3 measured activation energies of hydrides' and HCl's sticking on Si(001) and Ge(001), with zero-point terms added and the lowest of our mechanisms for each, r²SCAN+rVV10 was off by 0.33 eV on average (98% of their mean size), and too low in each. On the same structures the error was 0.26 eV (77%) in HSE06-D3(BJ), 0.21 eV (62%) in rev-vdW-DF2, 0.19 eV (57%) in RPBE. An apparent activation energy of sticking is only a rough measure of the saddle's energy from the gas. These checks, and any counts of repeated searches, are from calculations in our DFT code, another code. On our DFT code's structures for 81 cases, VASP's barriers and energies differed from that code's by a mean 0.016 eV in r²SCAN+rVV10 (1.4% of their mean size), by 0.009 eV or less in HSE06-D3(BJ) and RPBE (under 1%), and by 0.031 eV in rev-vdW-DF2 (3%). In the 38 quickest of 64 cases that were repeated whole, r²SCAN+rVV10's values differed by a median 0.013 eV (1%). But three of those searches ended with another path or site, and had values up to fourfold, or 1.5 eV, apart. RPBE has no dispersion term, so can put a state that dispersion binds, as it does a large adsorbed molecule, far too high. The methods' agreement is therefore also counted without it."], "members": [{"member": "at two bonded surface atoms (bare Al and bare N)", "r²SCAN+rVV10": 0.82, "HSE06-D3(BJ)": 0.85, "rev-vdW-DF2": 0.78, "RPBE": 0.76}, {"member": "at two top atoms that face each other across a trough (bare Al and bare N)", "r²SCAN+rVV10": 0.29, "HSE06-D3(BJ)": 0.3, "rev-vdW-DF2": 0.28, "RPBE": 0.32}], "agreement": {"margin": 0.03, "all methods but RPBE": {"on_each_member's_sign": {"agree": 2, "disagree": 0}, "on_each_pair's_order": {"agree": 1, "disagree": 0}}, "all methods": {"on_each_member's_sign": {"agree": 2, "disagree": 0}, "on_each_pair's_order": {"agree": 1, "disagree": 0}}, "HSE06-D3(BJ) against r²SCAN+rVV10": {"on_each_member's_sign": {"agree": 2, "disagree": 0}, "on_each_pair's_order": {"agree": 1, "disagree": 0}, "mean_difference": 0.02, "mean_absolute_difference_as_percent_of_the_mean_size": 3.6, "mean_absolute_difference_in_changes_between_members_as_percent_of_their_mean_size": 3.8}, "rev-vdW-DF2 against r²SCAN+rVV10": {"on_each_member's_sign": {"agree": 2, "disagree": 0}, "on_each_pair's_order": {"agree": 1, "disagree": 0}, "mean_difference": -0.025, "mean_absolute_difference_as_percent_of_the_mean_size": 4.5, "mean_absolute_difference_in_changes_between_members_as_percent_of_their_mean_size": 5.7}, "RPBE against r²SCAN+rVV10": {"on_each_member's_sign": {"agree": 2, "disagree": 0}, "on_each_pair's_order": {"agree": 1, "disagree": 0}, "mean_difference": -0.015, "mean_absolute_difference_as_percent_of_the_mean_size": 8.1, "mean_absolute_difference_in_changes_between_members_as_percent_of_their_mean_size": 17.0}}}, {"quantity": "the largest rise on the whole way from the reactants to the products, any desorption included, in eV", "methods_and_checks": ["Plane-wave PAW DFT on slabs in VASP 6.6.1, with no zero-point terms. A learned potential proposed the structures, r²SCAN+rVV10 converged them, and any other method is a single point on those. This sort of step missed our check against measurements. Against 3 measured activation energies of hydrides' and HCl's sticking on Si(001) and Ge(001), with zero-point terms added and the lowest of our mechanisms for each, r²SCAN+rVV10 was off by 0.33 eV on average (98% of their mean size), and too low in each. On the same structures the error was 0.26 eV (77%) in HSE06-D3(BJ), 0.21 eV (62%) in rev-vdW-DF2, 0.19 eV (57%) in RPBE. An apparent activation energy of sticking is only a rough measure of the saddle's energy from the gas. These checks, and any counts of repeated searches, are from calculations in our DFT code, another code. On our DFT code's structures for 81 cases, VASP's barriers and energies differed from that code's by a mean 0.016 eV in r²SCAN+rVV10 (1.4% of their mean size), by 0.009 eV or less in HSE06-D3(BJ) and RPBE (under 1%), and by 0.031 eV in rev-vdW-DF2 (3%). In the 38 quickest of 64 cases that were repeated whole, r²SCAN+rVV10's values differed by a median 0.013 eV (1%). But three of those searches ended with another path or site, and had values up to fourfold, or 1.5 eV, apart. RPBE has no dispersion term, so can put a state that dispersion binds, as it does a large adsorbed molecule, far too high. The methods' agreement is therefore also counted without it."], "members": [{"member": "at two bonded surface atoms (bare Al and bare N)", "r²SCAN+rVV10": 0.82, "HSE06-D3(BJ)": 0.85, "rev-vdW-DF2": 0.78, "RPBE": 0.76}, {"member": "at two top atoms that face each other across a trough (bare Al and bare N)", "r²SCAN+rVV10": 0.29, "HSE06-D3(BJ)": 0.3, "rev-vdW-DF2": 0.28, "RPBE": 0.32}], "agreement": {"margin": 0.03, "all methods but RPBE": {"on_each_member's_sign": {"agree": 2, "disagree": 0}, "on_each_pair's_order": {"agree": 1, "disagree": 0}}, "all methods": {"on_each_member's_sign": {"agree": 2, "disagree": 0}, "on_each_pair's_order": {"agree": 1, "disagree": 0}}, "HSE06-D3(BJ) against r²SCAN+rVV10": {"on_each_member's_sign": {"agree": 2, "disagree": 0}, "on_each_pair's_order": {"agree": 1, "disagree": 0}, "mean_difference": 0.02, "mean_absolute_difference_as_percent_of_the_mean_size": 3.6, "mean_absolute_difference_in_changes_between_members_as_percent_of_their_mean_size": 3.8}, "rev-vdW-DF2 against r²SCAN+rVV10": {"on_each_member's_sign": {"agree": 2, "disagree": 0}, "on_each_pair's_order": {"agree": 1, "disagree": 0}, "mean_difference": -0.025, "mean_absolute_difference_as_percent_of_the_mean_size": 4.5, "mean_absolute_difference_in_changes_between_members_as_percent_of_their_mean_size": 5.7}, "RPBE against r²SCAN+rVV10": {"on_each_member's_sign": {"agree": 2, "disagree": 0}, "on_each_pair's_order": {"agree": 1, "disagree": 0}, "mean_difference": -0.015, "mean_absolute_difference_as_percent_of_the_mean_size": 8.1, "mean_absolute_difference_in_changes_between_members_as_percent_of_their_mean_size": 17.0}}}, {"quantity": "the saddle's energy from the gas, in eV", "methods_and_checks": ["Plane-wave PAW DFT on slabs in VASP 6.6.1, with no zero-point terms. A learned potential proposed the structures, r²SCAN+rVV10 converged them, and any other method is a single point on those. This sort of step missed our check against measurements. Against 3 measured activation energies of hydrides' and HCl's sticking on Si(001) and Ge(001), with zero-point terms added and the lowest of our mechanisms for each, r²SCAN+rVV10 was off by 0.33 eV on average (98% of their mean size), and too low in each. On the same structures the error was 0.26 eV (77%) in HSE06-D3(BJ), 0.21 eV (62%) in rev-vdW-DF2, 0.19 eV (57%) in RPBE. An apparent activation energy of sticking is only a rough measure of the saddle's energy from the gas. These checks, and any counts of repeated searches, are from calculations in our DFT code, another code. On our DFT code's structures for 81 cases, VASP's barriers and energies differed from that code's by a mean 0.016 eV in r²SCAN+rVV10 (1.4% of their mean size), by 0.009 eV or less in HSE06-D3(BJ) and RPBE (under 1%), and by 0.031 eV in rev-vdW-DF2 (3%). In the 38 quickest of 64 cases that were repeated whole, r²SCAN+rVV10's values differed by a median 0.013 eV (1%). But three of those searches ended with another path or site, and had values up to fourfold, or 1.5 eV, apart. RPBE has no dispersion term, so can put a state that dispersion binds, as it does a large adsorbed molecule, far too high. The methods' agreement is therefore also counted without it."], "members": [{"member": "at two bonded surface atoms (bare Al and bare N)", "r²SCAN+rVV10": -0.16, "HSE06-D3(BJ)": -0.3, "rev-vdW-DF2": -0.09, "RPBE": 0.36}, {"member": "at two top atoms that face each other across a trough (bare Al and bare N)", "r²SCAN+rVV10": -0.68, "HSE06-D3(BJ)": -0.85, "rev-vdW-DF2": -0.59, "RPBE": -0.08}], "agreement": {"margin": 0.03, "all methods but RPBE": {"on_each_member's_sign": {"agree": 2, "disagree": 0}, "on_each_pair's_order": {"agree": 1, "disagree": 0}}, "all methods": {"on_each_member's_sign": {"agree": 1, "disagree": 1}, "on_each_pair's_order": {"agree": 1, "disagree": 0}}, "HSE06-D3(BJ) against r²SCAN+rVV10": {"on_each_member's_sign": {"agree": 2, "disagree": 0}, "on_each_pair's_order": {"agree": 1, "disagree": 0}, "mean_difference": -0.155, "mean_absolute_difference_as_percent_of_the_mean_size": 36.9, "mean_absolute_difference_in_changes_between_members_as_percent_of_their_mean_size": 5.8}, "rev-vdW-DF2 against r²SCAN+rVV10": {"on_each_member's_sign": {"agree": 2, "disagree": 0}, "on_each_pair's_order": {"agree": 1, "disagree": 0}, "mean_difference": 0.08, "mean_absolute_difference_as_percent_of_the_mean_size": 19.0, "mean_absolute_difference_in_changes_between_members_as_percent_of_their_mean_size": 3.8}, "RPBE against r²SCAN+rVV10": {"on_each_member's_sign": {"agree": 1, "disagree": 1}, "on_each_pair's_order": {"agree": 1, "disagree": 0}, "mean_difference": 0.56, "mean_absolute_difference_as_percent_of_the_mean_size": 133.3, "mean_absolute_difference_in_changes_between_members_as_percent_of_their_mean_size": 15.4}}}, {"quantity": "the adsorption energy, in eV", "methods_and_checks": ["Plane-wave PAW DFT on slabs in VASP 6.6.1, with no zero-point terms. A learned potential proposed the structures, r²SCAN+rVV10 converged them, and any other method is a single point on those. This sort of step missed our check against measurements. Against 3 measured activation energies of hydrides' and HCl's sticking on Si(001) and Ge(001), with zero-point terms added and the lowest of our mechanisms for each, r²SCAN+rVV10 was off by 0.33 eV on average (98% of their mean size), and too low in each. On the same structures the error was 0.26 eV (77%) in HSE06-D3(BJ), 0.21 eV (62%) in rev-vdW-DF2, 0.19 eV (57%) in RPBE. An apparent activation energy of sticking is only a rough measure of the saddle's energy from the gas. These checks, and any counts of repeated searches, are from calculations in our DFT code, another code. On our DFT code's structures for 81 cases, VASP's barriers and energies differed from that code's by a mean 0.016 eV in r²SCAN+rVV10 (1.4% of their mean size), by 0.009 eV or less in HSE06-D3(BJ) and RPBE (under 1%), and by 0.031 eV in rev-vdW-DF2 (3%). In the 38 quickest of 64 cases that were repeated whole, r²SCAN+rVV10's values differed by a median 0.013 eV (1%). But three of those searches ended with another path or site, and had values up to fourfold, or 1.5 eV, apart. RPBE has no dispersion term, so can put a state that dispersion binds, as it does a large adsorbed molecule, far too high. The methods' agreement is therefore also counted without it."], "members": [{"member": "at two bonded surface atoms (bare Al and bare N)", "r²SCAN+rVV10": -0.98, "HSE06-D3(BJ)": -1.15, "rev-vdW-DF2": -0.87, "RPBE": -0.4}, {"member": "at two top atoms that face each other across a trough (bare Al and bare N)", "r²SCAN+rVV10": -0.97, "HSE06-D3(BJ)": -1.15, "rev-vdW-DF2": -0.87, "RPBE": -0.4}], "agreement": {"margin": 0.03, "all methods but RPBE": {"on_each_member's_sign": {"agree": 2, "disagree": 0}, "on_each_pair's_order": {"agree": 0, "disagree": 0, "too_close_to_tell": 1}}, "all methods": {"on_each_member's_sign": {"agree": 2, "disagree": 0}, "on_each_pair's_order": {"agree": 0, "disagree": 0, "too_close_to_tell": 1}}, "HSE06-D3(BJ) against r²SCAN+rVV10": {"on_each_member's_sign": {"agree": 2, "disagree": 0}, "on_each_pair's_order": {"agree": 0, "disagree": 0, "too_close_to_tell": 1}, "mean_difference": -0.175, "mean_absolute_difference_as_percent_of_the_mean_size": 17.9, "mean_absolute_difference_in_changes_between_members_as_percent_of_their_mean_size": null}, "rev-vdW-DF2 against r²SCAN+rVV10": {"on_each_member's_sign": {"agree": 2, "disagree": 0}, "on_each_pair's_order": {"agree": 0, "disagree": 0, "too_close_to_tell": 1}, "mean_difference": 0.105, "mean_absolute_difference_as_percent_of_the_mean_size": 10.8, "mean_absolute_difference_in_changes_between_members_as_percent_of_their_mean_size": null}, "RPBE against r²SCAN+rVV10": {"on_each_member's_sign": {"agree": 2, "disagree": 0}, "on_each_pair's_order": {"agree": 0, "disagree": 0, "too_close_to_tell": 1}, "mean_difference": 0.575, "mean_absolute_difference_as_percent_of_the_mean_size": 59.0, "mean_absolute_difference_in_changes_between_members_as_percent_of_their_mean_size": null}}}, {"quantity": "the reaction energy, in eV", "methods_and_checks": ["Plane-wave PAW DFT on slabs in VASP 6.6.1, with no zero-point terms. A learned potential proposed the structures, r²SCAN+rVV10 converged them, and any other method is a single point on those. This sort of step missed our check against measurements. Against 3 measured activation energies of hydrides' and HCl's sticking on Si(001) and Ge(001), with zero-point terms added and the lowest of our mechanisms for each, r²SCAN+rVV10 was off by 0.33 eV on average (98% of their mean size), and too low in each. On the same structures the error was 0.26 eV (77%) in HSE06-D3(BJ), 0.21 eV (62%) in rev-vdW-DF2, 0.19 eV (57%) in RPBE. An apparent activation energy of sticking is only a rough measure of the saddle's energy from the gas. These checks, and any counts of repeated searches, are from calculations in our DFT code, another code. On our DFT code's structures for 81 cases, VASP's barriers and energies differed from that code's by a mean 0.016 eV in r²SCAN+rVV10 (1.4% of their mean size), by 0.009 eV or less in HSE06-D3(BJ) and RPBE (under 1%), and by 0.031 eV in rev-vdW-DF2 (3%). In the 38 quickest of 64 cases that were repeated whole, r²SCAN+rVV10's values differed by a median 0.013 eV (1%). But three of those searches ended with another path or site, and had values up to fourfold, or 1.5 eV, apart. RPBE has no dispersion term, so can put a state that dispersion binds, as it does a large adsorbed molecule, far too high. The methods' agreement is therefore also counted without it."], "members": [{"member": "at two bonded surface atoms (bare Al and bare N)", "r²SCAN+rVV10": -2.38, "HSE06-D3(BJ)": -2.59, "rev-vdW-DF2": -2.19, "RPBE": -1.75}, {"member": "at two top atoms that face each other across a trough (bare Al and bare N)", "r²SCAN+rVV10": -1.98, "HSE06-D3(BJ)": -2.18, "rev-vdW-DF2": -1.81, "RPBE": -1.38}], "agreement": {"margin": 0.03, "all methods but RPBE": {"on_each_member's_sign": {"agree": 2, "disagree": 0}, "on_each_pair's_order": {"agree": 1, "disagree": 0}}, "all methods": {"on_each_member's_sign": {"agree": 2, "disagree": 0}, "on_each_pair's_order": {"agree": 1, "disagree": 0}}, "HSE06-D3(BJ) against r²SCAN+rVV10": {"on_each_member's_sign": {"agree": 2, "disagree": 0}, "on_each_pair's_order": {"agree": 1, "disagree": 0}, "mean_difference": -0.205, "mean_absolute_difference_as_percent_of_the_mean_size": 9.4, "mean_absolute_difference_in_changes_between_members_as_percent_of_their_mean_size": 2.5}, "rev-vdW-DF2 against r²SCAN+rVV10": {"on_each_member's_sign": {"agree": 2, "disagree": 0}, "on_each_pair's_order": {"agree": 1, "disagree": 0}, "mean_difference": 0.18, "mean_absolute_difference_as_percent_of_the_mean_size": 8.3, "mean_absolute_difference_in_changes_between_members_as_percent_of_their_mean_size": 5.0}, "RPBE against r²SCAN+rVV10": {"on_each_member's_sign": {"agree": 2, "disagree": 0}, "on_each_pair's_order": {"agree": 1, "disagree": 0}, "mean_difference": 0.615, "mean_absolute_difference_as_percent_of_the_mean_size": 28.2, "mean_absolute_difference_in_changes_between_members_as_percent_of_their_mean_size": 7.5}}}]}